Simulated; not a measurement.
{"defect": "Si in place of Al", "place": "0.3 Å into the amorphous InGa₃Zn₂O₈ from interface 1, amorphous InGa₃Zn₂O₈ under amorphous Al₂O₃", "stack": "amorphous Al₂O₃ on amorphous InGa₃Zn₂O₈", "series": ["an impurity on one Al site of amorphous Al₂O₃ (at atom Al149) in a stack of amorphous Al₂O₃ on amorphous InGa₃Zn₂O₈, by its element"], "model": "The clean cell has 270 atoms and is 11.0 × 11.0 Å in the plane. It repeats 14 Å of amorphous InGa₃Zn₂O₈ and 11 Å of amorphous Al₂O₃, with no vacuum. The periodic stack has 14 Å of amorphous InGa₃Zn₂O₈ and 11 Å of amorphous Al₂O₃, with two abrupt interfaces and no hydrogen. Both glasses were melted and quenched together, with walls to keep their cations from mixing, on the learned potential NEP89, and then annealed on the learned potential PET-MAD, while a restraint kept the layers from polarising along the normal. This one was chosen from 8 that r²SCAN relaxed, by their energies, gaps, built-in fields and odd coordinations. It was quenched as InGaZnO₄, and Ga then replaced half of the In, evenly in depth and on the sites with fewer neighbours. r²SCAN aged it by keeping whichever of 1022 local disturbances lowered it, and relaxed its atoms and its period at a fixed area. The glass rearranged on that replacement, with atoms moving by up to 2.2 Å, so a site may have other neighbours than in the InGaZnO₄ stack. It is one model of many possible local structures.", "method": "Plane-wave PAW DFT in our DFT code, with waves that fade out about a cutoff of 510 eV and end at 561, the one k-point (¼, ¼, ¼) and 0.01 eV of Gaussian smearing. The meta-GGA r²SCAN and the screened hybrid HSE06 each relaxed all the atoms, at a fixed lattice. The learned potential PET-MAD, which knows no charge, relaxed 42 starts near this site and proposed 8 forms. Rough neutral single points, and then the relaxed states' orbitals, suggested which charges could be stable with the Fermi level between about 0.0 and 4.5 eV on HSE06's scale below. No charge past ±4 was tried, nor past ±2 in a cell that differs from the clean one only by an O atom or an added H. r²SCAN relaxed the likeliest forms, and some that were built by rule, with the charge +1 or 0. In each charge that it held, it also relaxed any new form among the lowest two that another learned potential found from those forms and 32 or more distortions. That search had two rounds, whose starts and forms are counted together, repeats included. The second had more and other distortions, and handed up to twice as many forms to r²SCAN. HSE06 relaxed the lowest of them and further starts, with the charge +1 or 0. Each charge's lowest state was then solved again, in every functional, with a free spin and a search for lower electronic states. A charge counts only if it stays at the defect. Its periodic images are removed by this study's own solution of Komsa and Pasquarello's model, with a Gaussian charge and a fitted dipole between layers of calculated permittivity, lined up at the far atoms. As a check, HSE06 relaxed each state again in a cell of twice the area, without that search. A layer's band edges are calculated apart, in the same functional on a k-mesh, and lined up by the potential at its inner atoms. They are the bulk material's, and lack a thin layer's confinement, though a monolayer's are those of the lone sheet. A crystal's have r²SCAN's shift from spin–orbit coupling, which nothing else has, and a glass's lie in the tails of its bands. No energy has vibrations or temperature.", "known_errors": "Against 10 measured levels of dangling bonds at Si and SiC under SiO₂, HSE06 was 0.58 eV off on average (28% of the gap). That failed our check, as it did no better between like cases than predicting no change. On Si its +1/0 levels were on average 0.31 eV too low (28%), and its 0/−1 levels 0.13 eV too high (12%). On SiC those of a C adatom over a second-layer C, which may not be the measured centre, were 2.01 eV too high (62%). Against 46 measured levels of main-group defects in bulk crystals, placed in the middle of such stacks' channels, HSE06 gave a value for 43, and was 0.13 eV off on average (7% of the gap). That missed our marks, but beat predicting no change between like cases. Against 24 measured levels of transition metals placed likewise, HSE06 was 0.18 eV off on average (13% of the gap). That passed our check. Against 9 measured levels in insulators, which are less surely assigned, HSE06 gave a value for 7, and was 0.54 eV off on average (8% of the insulator's calculated gap), mostly too low. That missed our marks, but beat predicting no change between like cases. Against 36 measured valence offsets at insulators, HSE06 was 0.73 eV off on average (36% of their size), mostly too low. That missed our marks, but beat predicting no change between like cases. HSE06's isotropic hyperfine couplings were a median of 22% from 9 measured ones. That missed our marks, but beat predicting no change between like cases. A 4×4 k-mesh moved r²SCAN's formation energies of seven defects by up to 0.03 eV (about 1%) in a stack on Si that is 12 Å wide, and a Si vacancy's by 0.18 eV (about 5%) in one of 11 Å. The search for forms had one round unless the method says two, and it can miss a lower one, above all in a glass. After one round, a harder search put some charge over 0.1 eV lower in r²SCAN in 18 of 70 random defects, by 0.55 eV on average (19% of those formation energies) and up to 1.3. After two, a third round did so in 8 of 50 others, by 0.47 eV on average (23% of those formation energies) and up to 1.0. A state with fewer than two unpaired electrons had our DFT code's light search for lower electronic states, and its standard one lowered none of 180 such states. In 139 defects, VASP's r²SCAN levels on the same structures differed by 0.02 eV on average (0.8% of the first layer's HSE06 gap).", "notes": ["None of the other charges that were tried gave HSE06 a deep level in that range. This cell can't show a shallow level.", "In HSE06 the valence band of amorphous Al₂O₃ reaches into the gap of amorphous InGa₃Zn₂O₈, to 0.26 eV, so a level or a Fermi level under that lies in that band."], "conventions": "Edges, levels and orbitals count from each functional's own valence edge of amorphous InGa₃Zn₂O₈, where that layer comes nearest to the defect. A formation energy has the Fermi level there, and exchanges atoms with Si and fcc Al. A solid element has its r²SCAN structure, a dense k-mesh, and no spin unless it's Cr, Mn, Fe, Co or Ni. A hybrid's energy for a metal is a doubtful zero, as the program often warned there of an unstable state, and its search lowered Co and Ni by 0.1 to 0.3 eV an atom. Atoms keep their numbers in the clean stack. The near atoms' places count from the defect's centre, with z across the layers. Each is at its periodic image nearest that, so a bond may cross the cell's edge. An IAO charge is an atom's charge in our DFT code's intrinsic atomic orbitals.", "the_site_in_the_clean_stack_in_HSE06": {"atoms": [{"atom": "Al149", "bonds_angstrom": ["O 1.750", "O 1.772", "O 1.779", "O 1.845", "O 2.184"], "iao_charge": 1.29}]}, "band_edges_eV": {"HSE06": {"amorphous InGa₃Zn₂O₈": {"valence": 0.0, "conduction": 2.86}, "amorphous Al₂O₃": {"valence": 0.26, "conduction": 5.7}}, "HISS": {"amorphous InGa₃Zn₂O₈": {"valence": 0.0, "conduction": 3.81}, "amorphous Al₂O₃": {"valence": 0.2, "conduction": 6.7}}, "TASK": {"amorphous InGa₃Zn₂O₈": {"valence": 0.0, "conduction": 2.71}, "amorphous Al₂O₃": {"valence": 0.15, "conduction": 6.27}}, "r²SCAN": {"amorphous InGa₃Zn₂O₈": {"valence": 0.0, "conduction": 1.71}, "amorphous Al₂O₃": {"valence": 0.19, "conduction": 4.57}}}, "lowest held charges as the Fermi level rises through the gap of amorphous InGa₃Zn₂O₈": {"HSE06": ["+1"], "HISS": ["+1"], "TASK": ["+1"], "r²SCAN": ["+1"]}, "charge_states": [{"charge": "+1", "formation_energy_eV": {"HSE06": -2.49, "HISS": -3.03, "r²SCAN": -1.46}, "in_HSE06": {"net_spin_moment_mu_B": 0, "atoms": [{"atom": "Si271", "bonds_angstrom": {"O105": 1.628, "O134": 1.63, "O130": 1.632, "O204": 1.648}, "bond_angles_degrees": [96.6, 99.9, 113.2, 113.5, 115.5, 116.0], "iao_charge": 1.75}], "new_bonds_angstrom": {"O82–Al176": 2.15, "O105–Si271": 1.63, "O130–Si271": 1.63, "O134–Si271": 1.63, "O204–Si271": 1.65}, "largest_move_of_a_host_atom_angstrom": {"within 5 Å": 0.28, "beyond": 0.11}, "included_correction_for_periodic_images_eV": 0.09, "near_atoms_angstrom": {"Si271": [0.0, 0.0, 0.0], "O105": [0.59, 1.5, -0.23], "O134": [-1.36, -0.02, 0.89], "O130": [-0.17, -0.38, -1.58], "O204": [1.15, -1.1, 0.44], "O82": [0.84, 0.23, 2.55], "Ga8": [1.06, -2.55, -0.73], "In40": [0.75, 1.41, -2.49], "Al171": [-1.1, -0.47, 2.81], "O117": [-0.73, -2.88, -0.76], "Al172": [1.43, -1.51, 2.27], "Al169": [0.66, 2.97, 0.73], "O229": [-0.45, -2.13, 2.26], "In31": [-1.96, -1.48, -1.98], "Al179": [-3.24, 0.03, 0.18], "O112": [-2.87, 0.4, -1.49], "O106": [-3.01, -1.91, 0.02]}}, "change of HSE06's formation energy in a cell of twice the area, eV": -0.02, "higher_forms_without_the_electronic_search": {"HSE06": [{"eV_higher": 0.07, "net_spin_moment_mu_B": 0, "new_bonds_angstrom": {"O82–Si271": 1.98, "O105–Si271": 1.65, "O130–Si271": 1.72, "O134–Si271": 1.67, "O204–Si271": 1.68}}], "r²SCAN": [{"eV_higher": 0.08, "net_spin_moment_mu_B": 0, "new_bonds_angstrom": {"O82–Si271": 2.0, "O105–Si271": 1.65, "O130–Si271": 1.72, "O134–Si271": 1.67, "O204–Si271": 1.68}}]}}], "to_add_to_HSE06's_formation_energies_eV": {"with Al from amorphous Al₂O₃ that is in equilibrium with the element O": -7.49}, "charges_tried_and_not_held": {"HSE06": {"0": "an electron lay in the stack's own empty states, wholly or in part"}, "r²SCAN": {"0": "an electron lay in the stack's own empty states, wholly or in part"}}, "agreement_of_the_functionals": {"formation_energies_of_one_sign": "1 of 1"}, "run_times": ["r²SCAN relaxation in our DFT code, 6 runs (270 atoms): 85 to 1,884 s each on 16 vCPUs (AMD EPYC, Intel Xeon).", "search of the defect's forms with the learned potential PET-MAD, 2 runs (270 atoms): 385 to 530 s each on 16 vCPUs (AMD EPYC).", "r²SCAN single point with a search for lower states in our DFT code, 2 runs (270 atoms): 137 to 154 s each on 16 vCPUs (AMD EPYC).", "r²SCAN rough single points on the proposed forms in our DFT code, 2 runs (270 atoms): 139 to 361 s each on 16 vCPUs (AMD EPYC, Intel Xeon).", "relaxations with a learned potential, and not DFT, 2 runs (270 atoms): 8 to 16 s each on one shared H100.", "HSE06 relaxation in our DFT code, 2 runs (270 to 540 atoms): 25 to 29 s each on one H200.", "HSE06 single point with a search for lower states in our DFT code, 2 runs (270 atoms): 588 to 775 s each on 32 vCPUs (AMD EPYC).", "HSE06 relaxation in our DFT code, 2 runs (270 atoms): 456 to 465 s each on 16 vCPUs (AMD EPYC, Intel Xeon).", "HSE06 relaxation in our DFT code (270 atoms): 463 s on 32 vCPUs (AMD EPYC).", "HISS single point with a search for lower states in our DFT code, 2 runs (270 atoms): 559 to 649 s each on 32 vCPUs (AMD EPYC).", "TASK single point with a search for lower states in our DFT code, 2 runs (270 atoms): 145 to 257 s each on 16 vCPUs (AMD EPYC, Intel Xeon 6975P-C).", "HSE06 relaxation in our DFT code (540 atoms): 45 s on one H100."]}